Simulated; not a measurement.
{"formula": "CsCe2Br7", "space_group": "Pnma", "property": "magnetic ordering temperature, exchange couplings and magnons", "method": {"name": "r²SCAN+U (U = 1 eV on Ce) fit to collinear orders' energies, with a classical Monte Carlo", "program": "The DFT code and UppASD 6.0.2", "known_error": "Our tests had too few crystals with such spins to give its error."}, "notes": ["These values belong to the calculated collinear order, which may well not be the real one, and another order would have others.", "The couplings are from the energies of collinear orders, with the relaxed crystal held. 13 runs were made, in cells of up to 80 atoms. The k-meshes have 4 to 12 points.", "The Curie–Weiss temperature is much rougher than an ordering temperature, and can have the wrong sign where couplings compete.", "With the same couplings, quantum spins S would have mean-field and Curie–Weiss temperatures (S + 1)/S times as large as these classical ones.", "With a U the couplings and magnons may still be too strong. Classical spins order too low, which can hide that in the temperature.", "An element's sites are numbered as they come in the structure.", "The remaining notes are on the crystal's structure and ground state.", "In our tests on UO₂, CeO₂ and CeF₃, the gap in r²SCAN+U was about 1 to 3 eV too narrow (against the measured gaps in Chen and Kaltsoyannis, J. Phys. Chem. C 126, 11426, 2022; Lukens et al., Chemical Science, 2023; and Itoh et al., Journal of Luminescence, 2009).", "r²SCAN+U can choose the wrong magnetic order, or give one to a crystal that really has none."], "caution": "Some of these results are doubtful; see the notes after them.", "structure": {"cell": {"a": 14.091, "b": 7.636, "c": 13.926}, "sites": [["Cs", "4c", 0.0494, 0.25, 0.192], ["Ce", "4c", 0.2372, 0.25, 0.5381], ["Ce", "4c", 0.251, 0.25, 0.8397], ["Br", "4c", 0.3988, 0.25, 0.6849], ["Br", "8d", 0.1152, 0.0099, 0.4195], ["Br", "8d", 0.1275, 0.01, 0.9579], ["Br", "8d", 0.1742, 0.0035, 0.691]], "relaxed_in": "r²SCAN+U (U = 1 eV on Ce)", "starting_structure": "a measured one from the Crystallography Open Database"}, "values": {"curie_temperature_K": null}, "ground_state": {"method": "r²SCAN+U", "program": "dft", "energy_above_hull_meV_per_atom": 0, "magnetic_order": "ferromagnetic", "kind_of_order_is_decided_in_this_method": false}, "notes_on_the_results": {"notes": ["Because of the f moments of Ce, none of the figures below is given as a value.", "They are fitted to E = −Σ J e·e over pairs of unit vectors, so a positive J favours parallel spins. There are 7 couplings, out to 7.6 Å, which take in those of longer bonds. Of the couplings, 3 are too small to tell from none, and taken as none. The fit misses the energies by 0.00 meV per spin, where those energies span 0.16 meV per spin. The spins are Ce1 1.0 and Ce2 1.0 μB, by the orders' net moments. Spin–orbit coupling is left out, and the functional describes the f moments of Ce badly, so what follows may be far from the truth.", "The chief couplings in meV, each with the first atom's number of such neighbours: Ce1–Ce2 +0.06 (1 at 4.20 Å), +0.05 (2 at 4.72 Å); Ce1–Ce1 0.00 (2 at 7.64 Å); Ce2–Ce2 −0.01 (2 at 7.64 Å).", "All of one atom's couplings add up to: Ce1 +0.15, Ce2 +0.15 meV.", "In the model this order is stable against every small turn, so no spiral, canting or other order lies lower.", "In a classical Monte Carlo (UppASD) it orders at 0.18 K, against 0.58 K in mean field. In one direction its order has next to no stiffness, since its layers or chains are hardly coupled or since couplings cancel, and a lone layer or chain of such spins never quite orders. So the Monte Carlo's figure is only an estimate: the temperature at which the order spreads across the finite sample that was simulated, or across one of its layers. Whether and where the real crystal orders would depend on its anisotropy and on quantum fluctuations, which are left out. The Curie–Weiss temperature is +0.58 K for these classical spins.", "Magnons, by UppASD's linear spin-wave theory without anisotropy: their band is 0.65 meV wide, and some spins twist almost freely, at least in one direction, so no stiffness is given for the long waves.", "The remaining notes are on the crystal's structure and ground state.", "The magnetic order is undecided, since the lowest states are too close to rank with confidence."]}, "run_times": {"this_property": ["r²SCAN+U single point, 13 runs (spin-polarised): from 3.2 min (40 atoms, 12 k-points) to 15 min (80 atoms, 4 k-points) on 16 vCPUs (AMD EPYC), summing to 1.8 h.", "UppASD, classical Heisenberg Monte Carlo temperature scan with the model's ground state and spin waves (8 spins and 20 couplings per cell, supercells of some thousands of spins): 69 s on 16 vCPUs (AMD EPYC).", "Together these used 29 vCPU-hours."]}}